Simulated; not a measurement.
{"formula": "LaAuIn", "space_group": "Pnma", "property": "Mössbauer parameters", "of": {"nucleus": "197Au"}, "method": {"name": "r²SCAN", "program": "dft", "known_error": "Those of linear gold(I) were 11 to 38% too small, and those of square-planar gold(III) up to 1.9 mm/s off, most of all where the measured one is near zero."}, "notes": ["Spin–orbit coupling is left out, which can move the gradients at and beside Au and In. In our tests it moved some heavy elements' by next to nothing, and Bi's in Bi₂Se₃ by over half.", "The line was fitted to shifts from −1.47 to +2.45 mm/s, so one outside that range may be further off."], "structure": {"cell": {"a": 7.705, "b": 4.815, "c": 8.293}, "sites": [["La", "4c", 0.0116, 0.25, 0.2075], ["Au", "4c", 0.2873, 0.25, 0.9114], ["In", "4c", 0.1842, 0.25, 0.5826]], "relaxed_in": "r²SCAN", "starting_structure": "a calculated one from the Alexandria database"}, "values": {"sites": {"Au": {"isomer_shift_mm_per_s": null, "quadrupole_splitting_mm_per_s": 1.59, "Vzz_1e21_V_per_m2": 14.7, "asymmetry": 0.34, "Vzz_axis": "at 87° to its shortest bond (to In)"}}}, "ground_state": {"method": "r²SCAN", "program": "dft", "energy_above_hull_meV_per_atom": 33, "magnetic_order": "none"}, "notes_on_the_results": {"notes": ["The parameters are for atoms at rest. Velocities are for the γ ray of 77.3 keV. The splitting has the sign of eQVzz, for the ground level's tabulated quadrupole moment Q of +547 mb (Stone, IAEA, INDC(NDS)-0833, 2021).", "At Au the isomer shift comes out as +4.15 mm/s.", "By Löwdin's projections in the DFT code, Au's d orbitals hold 9.57 electrons, and dxy + dx²−y² − (dxz + dyz)/2 − dz² is −0.01, with z along the axis of Vzz. These counts move charge from anions to cations, so they compare only between sites with like neighbours, and to about 0.03 electron. A positive imbalance makes Vzz more positive, but uneven p orbitals, which aren't counted, often outweigh it.", "The isomer shift is against a source in Pt, from the density at the nucleus by a straight line that is fitted to the measured shifts of 12 sites. It misses those by nearly a fifth of their range, so the shift isn't given as a value.", "The remaining notes are on the crystal's structure and ground state.", "The crystal lies 33 meV per atom above another structure of this formula, a measured one (COD 1510189) in space group P-62m."]}, "run_times": {"this_property": ["r²SCAN single point with electric field gradients (12 atoms, 600 k-points): 3.7 min on 4 vCPUs (Intel Xeon).", "r²SCAN single point with electric field gradients on a coarser k-mesh as a check (12 atoms, 300 k-points): 42 s on 4 vCPUs (Intel Xeon).", "r²SCAN single point (12 atoms, 300 k-points): 22 s on 16 vCPUs (Intel Xeon).", "Together these used 23 vCPU-minutes."]}}